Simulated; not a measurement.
{"formula": "Mn3CuN", "space_group": "Pm-3m", "property": "dilute substitutional solute", "of": {"solute": "Sb"}, "method": {"name": "r²SCAN supercell, relaxed in a fixed cell and corrected for its strain", "program": "dft", "known_error": "In pure non-magnetic metals, plain r²SCAN missed 22 measured heats of solution by 0.13 eV on average and up to 0.5, 32 changes of volume by 0.6 Å³ and up to 3.8, with transition metals' the worst, and 18 bindings with a vacancy by 0.07 eV and up to 0.2, and all three heats at saturation were 0.3 to 0.7 eV too high; no compound was checked; no magnet was checked in this functional."}, "notes": ["One atom of Sb took the place of one of Cu or Mn or N in a ferromagnetic supercell of 60 atoms that repeats every 9.6 Å, and the atoms were relaxed in the fixed cell. Each of three unlike sites was calculated.", "The remaining notes are on the crystal's structure and ground state.", "r²SCAN can give a metal moments that are too large, or that the real one lacks, and can choose the wrong order.", "r²SCAN's large moments on Mn made several metals' volumes over 5% too large in our tests."], "caution": "Some of these results are doubtful; see the notes after them.", "structure": {"cell": {"a": 3.936}, "sites": [["Mn", "3c", 0, 0.5, 0.5], ["Cu", "1a", 0, 0, 0], ["N", "1b", 0.5, 0.5, 0.5]], "relaxed_in": "r²SCAN", "starting_structure": "a calculated one from the Materials Project"}, "values": {"replaces": "Cu", "heat_of_solution_from_its_element_eV": 0.27, "chemical_potential_of_the_replaced_atom_for_that_heat_from_its_element_eV": 0.0, "heat_of_solution_at_saturation_eV": 0.56, "change_of_volume_Å3_per_solute_atom": 10.6, "solute_moment_μB": -0.1}, "ground_state": {"method": "r²SCAN", "program": "dft", "energy_above_hull_meV_per_atom": 24, "magnetic_order": "ferromagnetic", "kind_of_order_is_decided_in_this_method": false}, "notes_on_the_results": {"notes": ["Its heat of solution on Cu is 0.27 eV, counted from rhombohedral Sb (space group R-3m). By these energies the host lies above a mixture of other phases, and so can't grow in equilibrium. The conditions that those would set stand in for its growth, with a chemical potential, counted from the element at 0 K, of 0.00 eV for Cu. The heat would be 2.90 eV on Mn and 4.81 eV on N. At saturation the heat on Cu is 0.56 eV, with chemical potentials, counted from the elements at 0 K, of −0.29 eV for Sb and 0.00 eV for Cu, in equilibrium with solid Mn₂Cu from our own calculations, solid MnCu₄ (structure by analogy) and solid MnSb from the Materials Project. That heat depends on how stable solid Mn₂Cu and solid MnCu₄ really are, for which only a predicted structure was used. The higher the heat at saturation, the less dissolves. The host lies 24 meV per atom above its competing phases of other formulas, and is taken as level with them for the chemical potentials, which is a convention: setting them by the host and some of those phases could move a heat by many times that much.", "With the Sb on Cu, relaxing moves the nearest atoms: 12 Mn by 0.09 Å outwards. The Sb stays on the site, and as nearest neighbours has 12 Mn at 2.87 Å and 8 N at 3.43 Å. By the cell's stress and the host's bulk modulus, each atom of Sb would swell the crystal by 10.6 Å³, or 87% of a mean atom's volume. For the fixed cell's strain, 0.04 eV has been taken off its energy there. For a large misfit, larger cells changed the heats by up to 0.2 eV in our three tests, and may change them by more. The Sb has a moment of 0.11 μB, against the host's. It changes the crystal's net moment by +0.18 μB.", "On Mn the Sb would change the volume by +13.4 Å³, has next to no moment, and has 2 N at 2.20 Å. On N it would change the volume by +22.6 Å³, ends 2.10 Å off the site, has next to no moment, and has 2 Cu at 2.45 Å and 6 Mn at 2.46 to 2.73 Å.", "No site between the atoms was calculated. Each cell was relaxed again after the Sb had been pushed 0.3 Å off its place, so that no symmetry could hold it. That lowered the cell's energy by 4.02 eV for the lone Sb on N, and the results above are for that form. A lower form may still have been missed. Zero-point motion and the entropy of vibrations are left out.", "The remaining notes are on the crystal's structure and ground state.", "Learned potentials relaxed some other structures of this formula and put them higher, and DFT didn't calculate them, so one may still be lower.", "The magnetic order is undecided, since the lowest states are too close to rank with confidence."]}, "run_times": {"this_property": ["Choice of a supercell: 3 s on 16 vCPUs (AMD EPYC).", "r²SCAN single point, 3 runs (5 atoms, 2,592 k-points, spin-polarised): 62 to 68 s each on 4 vCPUs (AMD EPYC), summing to 3.3 min.", "r²SCAN single point, 4 runs (60 atoms, 6×6×6 k-mesh, spin-polarised): 4.7 to 13 min each on 16 vCPUs (AMD EPYC), summing to 32 min.", "r²SCAN relaxation in a fixed cell, 10 runs (60 atoms, 3×3×3 k-mesh, spin-polarised): from 64 s (4 steps) to 10 min (18 steps) on 16 vCPUs (AMD EPYC), summing to 29 min.", "Together these used 17 vCPU-hours.", "Its runs, timed or not, include those on the perfect crystal, but not any shared ones behind its elements' energies and its competing phases."]}}